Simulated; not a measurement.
{"formula": "Y6C2Te3S", "space_group": "C2/m", "property": "band gap", "method": {"name": "HSE06, without phonons or spin–orbit coupling, but for the values that name the coupling", "program": "dft", "known_error": "In our tests HSE06 closed several narrow gaps, of up to 0.3 eV, and an optical one of 0.75 eV. A zero can also be false where the real crystal has a lower symmetry."}, "notes": ["The calculation keeps the crystal's symmetry, so it could miss a gap that needs orbitals or charges to order, or atoms to pair."], "values": {"band_gap_eV": 0.0, "band_gap_with_spin_orbit_eV": 0.0}, "structure": {"cell": {"a": 6.808, "b": 11.785, "c": 7.323, "beta": 108.07}, "sites": [["Y", "4i", 0.2063, 0, 0.1925], ["Y", "8j", 0.2446, 0.3208, 0.1962], ["C", "4g", 0, 0.1675, 0], ["Te", "2c", 0, 0, 0.5], ["Te", "4h", 0, 0.3399, 0.5], ["S", "2b", 0, 0.5, 0]], "relaxed_in": "r²SCAN", "starting_structure": "a calculated one from the Alexandria database"}, "ground_state": {"method": "r²SCAN", "program": "dft", "energy_above_hull_meV_per_atom": 2, "band_gap_eV": 0.0, "band_gap_with_spin_orbit_eV": 0.0, "magnetic_order": "none"}, "notes_on_the_results": {"notes": ["When HSE06 is made self-consistent with spin–orbit coupling, there is still no gap."]}, "run_times": {"this_property": ["HSE06 single point with band energies (12 atoms, 63 k-points, bands at 6 k-points): 30 s on 16 vCPUs (AMD EPYC).", "r²SCAN+SOC single point with band energies (12 atoms, 100 k-points, with a search for the band edges over many further k-points): 27 s on 16 vCPUs (AMD EPYC).", "HSE06+SOC single point with band energies (12 atoms, 63 k-points, bands at 4 k-points): 3.0 min on 32 vCPUs (AMD EPYC).", "Together these used 1.8 vCPU-hours."]}}